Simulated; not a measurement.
{"material": "amorphous Ta₀.₉Zn₀.₁O₂.₃₅ on 4H-SiC", "family": "amorphous insulators on GaN and silicon carbide", "design": {"channel": "4H-SiC", "host": "Ta", "guest": "Zn", "share": 0.1, "nitrogen": 0}, "what": "one periodic stack of amorphous Ta₀.₉Zn₀.₁O₂.₃₅ and 4H-SiC(0001), with two interfaces", "formula": "Ta26Zn3C120H24O80Si120", "method": "Quenched from the melt with the learned potential PET-MAD, and partly relaxed in r²SCAN with the channel's inner planes held. The barriers use this stack's line-up, HSE06 edges for the channel, and dielectric-dependent PBE0 edges for the vibrating glass. The channel is two mirrored halves, whose backs are capped with hydrogen and face each other across a gap.", "check_against_measurements": {"summary": "Barriers for holes were compared with 18 photoemission values from three groups, mostly of simple oxides on GaN. A change of insulator within one group's values was 0.63 eV off, against 1.03 eV for predicting no change, but among the metal oxides alone it was hardly better than predicting no change. Barriers for electrons failed the same check (1.6 eV off, no better than no change), and oxynitrides, the interface's own dipole and the other properties are unchecked.", "properties": {"barrier for holes": {"bar": "missed, with an error in a change of 0.63 eV, where 0.5 was allowed and predicting no change gives 1.03", "least_change_taken_as_resolved": "0.65 eV"}}, "failed": {"barrier for electrons": "an error in a change of 1.63 eV, against a bar of 0.50 and 1.60 for predicting no change"}}, "known_limit": "Against 12 measured cases on GaN and SiC, ten of this method's conduction edges were within about 0.8 eV, as often high as low. MgO's was about 3 eV too low, and that of an oxide of Al and Ti 1.5 eV too high. So a change in the barrier for electrons between insulators was no better than predicting none.", "caveats": ["By our own rule, a cell is partly crystallised if its cations' strongest Bragg peak is over half a perfect crystal's. Glassy ones have 0.15 to 0.4 of it, and some lie between.", "The hybrid's gaps of these glasses can miss those of real films by about 2 eV either way. Silica's is 9.9 eV against a measured 8.9 (Afanas'ev and Stesmans, 2000), and MgO's barriers on GaN are 2.3 eV for holes and 0.1 for electrons, against a measured 1.2 and 2.8 (Supardan and colleagues, 2019)."], "quench_ps": 13.8, "partly_crystallised": false, "strongest_bragg_peak_of_the_cations": 0.269, "barriers_ev": {"electrons": 0.221, "holes": 2.133}, "r2scan_gap_at_one_k_point_ev": 2.468, "largest_force_left_ev_angstrom": 0.188, "structure_from_learned_potential": {"lattice_angstrom": [[9.228, 5.328, 0.0], [-9.228, 5.328, 0.0], [0.0, 0.0, 46.393]], "sites_fractional": [["Si", 0.0015, 0.5044, 0.5903], ["Si", 0.1713, 0.8385, 0.59], ["Si", 0.0072, 0.0057, 0.5919], ["Si", 0.1684, 0.335, 0.5919], ["Si", 0.3371, 0.6669, 0.5924], ["Si", 0.3387, 0.1719, 0.5898], ["Si", 0.5006, 0.5002, 0.5876], ["Si", 0.6667, 0.8359, 0.5937], ["Si", 0.4998, 0.0014, 0.5902], ["Si", 0.6664, 0.3365, 0.5888], ["Si", 0.839, 0.6743, 0.5904], ["Si", 0.8333, 0.174, 0.5926], ["C", 0.1694, 0.6694, 0.5781], ["C", 0.3355, 0.0033, 0.5764], ["C", 0.1702, 0.1707, 0.5773], ["C", 0.3329, 0.5007, 0.5768], ["C", 0.5026, 0.8354, 0.5782], ["C", 0.5023, 0.3347, 0.5751], ["C", 0.6698, 0.6724, 0.5779], ["C", 0.8352, 0.0048, 0.5803], ["C", 0.6676, 0.1688, 0.5773], ["C", 0.8351, 0.5043, 0.577], ["C", 0.0044, 0.8387, 0.5767], ["C", 0.0008, 0.3362, 0.5781], ["Si", 0.1672, 0.667, 0.5368], ["Si", 0.3334, 0.0004, 0.5361], ["Si", 0.1672, 0.1673, 0.5367], ["Si", 0.3325, 0.4999, 0.5364], ["Si", 0.5006, 0.8333, 0.5371], ["Si", 0.5, 0.333, 0.5354], ["Si", 0.6675, 0.6686, 0.5367], ["Si", 0.8333, 0.0009, 0.5377], ["Si", 0.667, 0.1667, 0.5364], ["Si", 0.8338, 0.501, 0.5362], ["Si", 0.0009, 0.8346, 0.5364], ["Si", 1.0, 0.3335, 0.5369], ["C", 0.1667, 0.5, 0.523], ["C", 0.3333, 0.8333, 0.523], ["C", 0.1667, 1.0, 0.523], ["C", 0.3333, 0.3333, 0.523], ["C", 0.5, 0.6667, 0.523], ["C", 0.5, 0.1667, 0.523], ["C", 0.6667, 0.5, 0.523], ["C", 0.8333, 0.8333, 0.523], ["C", 0.6667, 1.0, 0.523], ["C", 0.8333, 0.3333, 0.523], ["C", 0.0, 0.6667, 0.523], ["C", 0.0, 0.1667, 0.523], ["Si", 0.1667, 0.5, 0.4822], ["Si", 0.3333, 0.8333, 0.4822], ["Si", 0.1667, 1.0, 0.4822], ["Si", 0.3333, 0.3333, 0.4822], ["Si", 0.5, 0.6667, 0.4822], ["Si", 0.5, 0.1667, 0.4822], ["Si", 0.6667, 0.5, 0.4822], ["Si", 0.8333, 0.8333, 0.4822], ["Si", 0.6667, 1.0, 0.4822], ["Si", 0.8333, 0.3333, 0.4822], ["Si", 0.0, 0.6667, 0.4822], ["Si", 0.0, 0.1667, 0.4822], ["C", 0.1667, 0.6667, 0.4686], ["C", 0.3333, 0.0, 0.4686], ["C", 0.1667, 0.1667, 0.4686], ["C", 0.3333, 0.5, 0.4686], ["C", 0.5, 0.8333, 0.4686], ["C", 0.5, 0.3333, 0.4686], ["C", 0.6667, 0.6667, 0.4686], ["C", 0.8333, 0.0, 0.4686], ["C", 0.6667, 0.1667, 0.4686], ["C", 0.8333, 0.5, 0.4686], ["C", 0.0, 0.8333, 0.4686], ["C", 0.0, 0.3333, 0.4686], ["Si", 0.1667, 0.6667, 0.4279], ["Si", 0.3333, 0.0, 0.4279], ["Si", 0.1667, 0.1667, 0.4279], ["Si", 0.3333, 0.5, 0.4279], ["Si", 0.5, 0.8333, 0.4279], ["Si", 0.5, 0.3333, 0.4279], ["Si", 0.6667, 0.6667, 0.4279], ["Si", 0.8333, 0.0, 0.4279], ["Si", 0.6667, 0.1667, 0.4279], ["Si", 0.8333, 0.5, 0.4279], ["Si", 0.0, 0.8333, 0.4279], ["Si", 0.0, 0.3333, 0.4279], ["C", 1.0, 0.5, 0.4144], ["C", 0.1667, 0.8333, 0.4144], ["C", 0.0, 0.0, 0.4144], ["C", 0.1667, 0.3333, 0.4144], ["C", 0.3333, 0.6667, 0.4144], ["C", 0.3333, 0.1667, 0.4144], ["C", 0.5, 0.5, 0.4144], ["C", 0.6667, 0.8333, 0.4144], ["C", 0.5, 1.0, 0.4144], ["C", 0.6667, 0.3333, 0.4144], ["C", 0.8333, 0.6667, 0.4144], ["C", 0.8333, 0.1667, 0.4144], ["Si", 1.0, 0.5, 0.3736], ["Si", 0.1667, 0.8333, 0.3736], ["Si", 0.0, 0.0, 0.3736], ["Si", 0.1667, 0.3333, 0.3736], ["Si", 0.3333, 0.6667, 0.3736], ["Si", 0.3333, 0.1667, 0.3736], ["Si", 0.5, 0.5, 0.3736], ["Si", 0.6667, 0.8333, 0.3736], ["Si", 0.5, 1.0, 0.3736], ["Si", 0.6667, 0.3333, 0.3736], ["Si", 0.8333, 0.6667, 0.3736], ["Si", 0.8333, 0.1667, 0.3736], ["C", 0.1667, 0.6667, 0.36], ["C", 0.3333, 0.0, 0.36], ["C", 0.1667, 0.1667, 0.36], ["C", 0.3333, 0.5, 0.36], ["C", 0.5, 0.8333, 0.36], ["C", 0.5, 0.3333, 0.36], ["C", 0.6667, 0.6667, 0.36], ["C", 0.8333, 0.0, 0.36], ["C", 0.6667, 0.1667, 0.36], ["C", 0.8333, 0.5, 0.36], ["C", 0.0, 0.8333, 0.36], ["C", 0.0, 0.3333, 0.36], ["H", 0.1667, 0.6667, 0.337], ["H", 0.3333, 0.0, 0.337], ["H", 0.1667, 0.1667, 0.337], ["H", 0.3333, 0.5, 0.337], ["H", 0.5, 0.8333, 0.337], ["H", 0.5, 0.3333, 0.337], ["H", 0.6667, 0.6667, 0.337], ["H", 0.8333, 0.0, 0.337], ["H", 0.6667, 0.1667, 0.337], ["H", 0.8333, 0.5, 0.337], ["H", 0.0, 0.8333, 0.337], ["H", 0.0, 0.3333, 0.337], ["Si", 0.0011, 0.505, 0.9999], ["Si", 0.1675, 0.8352, 0.0002], ["Si", 0.9985, 0.0042, 0.0], ["Si", 0.168, 0.3359, 0.0004], ["Si", 0.3291, 0.6676, 0.9989], ["Si", 0.3311, 0.1683, 0.0009], ["Si", 0.4996, 0.5022, 0.9985], ["Si", 0.666, 0.834, 0.0012], ["Si", 0.4989, 0.0044, 0.0002], ["Si", 0.6681, 0.3357, 0.0004], ["Si", 0.8329, 0.6704, 0.9988], ["Si", 0.831, 0.1679, 0.0002], ["C", 0.166, 0.6694, 0.0142], ["C", 0.3324, 0.0022, 0.0139], ["C", 0.1654, 0.1684, 0.0141], ["C", 0.3332, 0.5029, 0.0129], ["C", 0.4979, 0.8351, 0.0125], ["C", 0.4995, 0.3343, 0.013], ["C", 0.6655, 0.6677, 0.0136], ["C", 0.8329, 0.0026, 0.0139], ["C", 0.6664, 0.1682, 0.014], ["C", 0.8336, 0.5029, 0.0133], ["C", 0.001, 0.8377, 0.0126], ["C", 0.9992, 0.3352, 0.0126], ["Si", 0.1665, 0.6671, 0.0543], ["Si", 0.3331, 0.0002, 0.0544], ["Si", 0.1664, 0.1668, 0.0545], ["Si", 0.3336, 0.5008, 0.0538], ["Si", 0.4992, 0.8332, 0.0538], ["Si", 0.5001, 0.3338, 0.0539], ["Si", 0.6663, 0.6664, 0.054], ["Si", 0.8335, 0.0005, 0.0545], ["Si", 0.6667, 0.1668, 0.0544], ["Si", 0.8334, 0.5007, 0.054], ["Si", 0.0001, 0.834, 0.0538], ["Si", 0.9998, 0.3338, 0.0539], ["C", 0.1667, 0.5, 0.0677], ["C", 0.3333, 0.8333, 0.0677], ["C", 0.1667, 1.0, 0.0677], ["C", 0.3333, 0.3333, 0.0677], ["C", 0.5, 0.6667, 0.0677], ["C", 0.5, 0.1667, 0.0677], ["C", 0.6667, 0.5, 0.0677], ["C", 0.8333, 0.8333, 0.0677], ["C", 0.6667, 1.0, 0.0677], ["C", 0.8333, 0.3333, 0.0677], ["C", 0.0, 0.6667, 0.0677], ["C", 0.0, 0.1667, 0.0677], ["Si", 0.1667, 0.5, 0.1085], ["Si", 0.3333, 0.8333, 0.1085], ["Si", 0.1667, 1.0, 0.1085], ["Si", 0.3333, 0.3333, 0.1085], ["Si", 0.5, 0.6667, 0.1085], ["Si", 0.5, 0.1667, 0.1085], ["Si", 0.6667, 0.5, 0.1085], ["Si", 0.8333, 0.8333, 0.1085], ["Si", 0.6667, 1.0, 0.1085], ["Si", 0.8333, 0.3333, 0.1085], ["Si", 0.0, 0.6667, 0.1085], ["Si", 0.0, 0.1667, 0.1085], ["C", 0.1667, 0.6667, 0.1221], ["C", 0.3333, 0.0, 0.1221], ["C", 0.1667, 0.1667, 0.1221], ["C", 0.3333, 0.5, 0.1221], ["C", 0.5, 0.8333, 0.1221], ["C", 0.5, 0.3333, 0.1221], ["C", 0.6667, 0.6667, 0.1221], ["C", 0.8333, 0.0, 0.1221], ["C", 0.6667, 0.1667, 0.1221], ["C", 0.8333, 0.5, 0.1221], ["C", 0.0, 0.8333, 0.1221], ["C", 0.0, 0.3333, 0.1221], ["Si", 0.1667, 0.6667, 0.1628], ["Si", 0.3333, 0.0, 0.1628], ["Si", 0.1667, 0.1667, 0.1628], ["Si", 0.3333, 0.5, 0.1628], ["Si", 0.5, 0.8333, 0.1628], ["Si", 0.5, 0.3333, 0.1628], ["Si", 0.6667, 0.6667, 0.1628], ["Si", 0.8333, 0.0, 0.1628], ["Si", 0.6667, 0.1667, 0.1628], ["Si", 0.8333, 0.5, 0.1628], ["Si", 0.0, 0.8333, 0.1628], ["Si", 0.0, 0.3333, 0.1628], ["C", 1.0, 0.5, 0.1763], ["C", 0.1667, 0.8333, 0.1763], ["C", 0.0, 0.0, 0.1763], ["C", 0.1667, 0.3333, 0.1763], ["C", 0.3333, 0.6667, 0.1763], ["C", 0.3333, 0.1667, 0.1763], ["C", 0.5, 0.5, 0.1763], ["C", 0.6667, 0.8333, 0.1763], ["C", 0.5, 1.0, 0.1763], ["C", 0.6667, 0.3333, 0.1763], ["C", 0.8333, 0.6667, 0.1763], ["C", 0.8333, 0.1667, 0.1763], ["Si", 1.0, 0.5, 0.2171], ["Si", 0.1667, 0.8333, 0.2171], ["Si", 0.0, 0.0, 0.2171], ["Si", 0.1667, 0.3333, 0.2171], ["Si", 0.3333, 0.6667, 0.2171], ["Si", 0.3333, 0.1667, 0.2171], ["Si", 0.5, 0.5, 0.2171], ["Si", 0.6667, 0.8333, 0.2171], ["Si", 0.5, 1.0, 0.2171], ["Si", 0.6667, 0.3333, 0.2171], ["Si", 0.8333, 0.6667, 0.2171], ["Si", 0.8333, 0.1667, 0.2171], ["C", 0.1667, 0.6667, 0.2307], ["C", 0.3333, 0.0, 0.2307], ["C", 0.1667, 0.1667, 0.2307], ["C", 0.3333, 0.5, 0.2307], ["C", 0.5, 0.8333, 0.2307], ["C", 0.5, 0.3333, 0.2307], ["C", 0.6667, 0.6667, 0.2307], ["C", 0.8333, 0.0, 0.2307], ["C", 0.6667, 0.1667, 0.2307], ["C", 0.8333, 0.5, 0.2307], ["C", 0.0, 0.8333, 0.2307], ["C", 0.0, 0.3333, 0.2307], ["H", 0.1667, 0.6667, 0.2537], ["H", 0.3333, 0.0, 0.2537], ["H", 0.1667, 0.1667, 0.2537], ["H", 0.3333, 0.5, 0.2537], ["H", 0.5, 0.8333, 0.2537], ["H", 0.5, 0.3333, 0.2537], ["H", 0.6667, 0.6667, 0.2537], ["H", 0.8333, 0.0, 0.2537], ["H", 0.6667, 0.1667, 0.2537], ["H", 0.8333, 0.5, 0.2537], ["H", 0.0, 0.8333, 0.2537], ["H", 0.0, 0.3333, 0.2537], ["O", 0.8526, 0.6879, 0.8618], ["O", 0.1841, 0.8383, 0.9643], ["O", 0.6778, 0.3285, 0.9651], ["Ta", 0.8478, 0.5281, 0.886], ["Ta", 0.6845, 0.7807, 0.6687], ["Ta", 0.8005, 0.8244, 0.8708], ["O", 0.9686, 0.2866, 0.7468], ["Ta", 0.3497, 0.9093, 0.723], ["O", 0.8306, 0.3104, 0.8035], ["O", 0.9853, 0.5739, 0.7324], ["O", 0.3688, 0.7582, 0.8536], ["Ta", 0.0146, 0.8286, 0.6525], ["O", 0.044, 0.5805, 0.8609], ["O", 0.5856, 0.5842, 0.67], ["O", 0.7585, 0.3769, 0.8565], ["O", 0.8237, 0.2027, 0.6285], ["O", 0.8176, 0.3503, 0.911], ["O", 0.0194, 0.217, 0.8014], ["O", 0.8743, 0.5595, 0.7846], ["O", 0.1716, 0.3201, 0.9651], ["Ta", 0.3411, 0.6282, 0.7676], ["O", 0.3091, 0.1538, 0.965], ["O", 0.5631, 0.6663, 0.7572], ["O", 0.6933, 0.1806, 0.76], ["O", 0.6815, 0.8519, 0.9659], ["O", 0.6564, 0.8414, 0.7045], ["O", 0.9841, 0.6831, 0.6777], ["O", 0.4739, 0.7826, 0.7971], ["O", 0.2378, 0.3031, 0.9046], ["O", 0.3613, 0.181, 0.6251], ["Ta", 0.7201, 0.3629, 0.7745], ["O", 0.9927, 0.0239, 0.9639], ["O", 0.6944, 0.5211, 0.9047], ["Ta", 0.1692, 0.1853, 0.9379], ["O", 0.835, 0.6779, 0.9646], ["O", 0.8637, 0.6954, 0.6253], ["Ta", 0.3557, 0.075, 0.7867], ["O", 0.0739, 0.2344, 0.6924], ["O", 0.7198, 0.4378, 0.672], ["O", 0.0256, 0.0064, 0.6267], ["O", 0.6511, 0.817, 0.8498], ["O", 0.0182, 0.5206, 0.9649], ["O", 0.1934, 0.4122, 0.852], ["Ta", 0.1564, 0.6562, 0.9373], ["O", 0.9296, 0.236, 0.8647], ["Zn", 0.141, 0.1782, 0.6575], ["O", 0.7269, 0.0486, 0.813], ["O", 0.5073, 0.155, 0.918], ["O", 0.4945, 0.0236, 0.965], ["O", 0.4112, 0.072, 0.748], ["O", 0.1801, 0.8536, 0.6258], ["O", 0.5437, 0.2864, 0.7917], ["O", 0.9625, 0.0022, 0.8656], ["O", 0.4093, 0.7948, 0.7394], ["O", 0.3419, 0.3422, 0.6696], ["Ta", 0.7342, 0.7896, 0.7407], ["O", 0.1613, 0.3278, 0.6268], ["O", 0.3155, 0.4882, 0.7981], ["Ta", 0.035, 0.7155, 0.7654], ["O", 0.8992, 0.7862, 0.7581], ["O", 0.2058, 0.193, 0.8469], ["Ta", 0.8336, 0.54, 0.7069], ["O", 0.5006, 0.4808, 0.6219], ["Ta", 0.5341, 0.901, 0.8286], ["Ta", 0.7749, 0.2205, 0.8423], ["O", 0.2031, 0.5358, 0.6854], ["Ta", 0.5144, 0.3819, 0.6546], ["Ta", 0.2075, 0.3004, 0.8124], ["O", 0.1601, 0.8321, 0.7299], ["O", 0.2701, 0.1961, 0.7907], ["Ta", 0.2128, 0.5874, 0.8674], ["O", 0.2475, 0.484, 0.7395], ["O", 0.4995, 0.4982, 0.9641], ["Ta", 0.0877, 0.3903, 0.7105], ["O", 0.8833, 0.8751, 0.6716], ["O", 0.1831, 0.6555, 0.7759], ["O", 0.1743, 0.9024, 0.7851], ["O", 0.9879, 0.1242, 0.916], ["O", 0.6998, 0.4137, 0.7358], ["O", 0.3851, 0.9136, 0.683], ["O", 0.9829, 0.4979, 0.6266], ["Ta", 0.3388, 0.0038, 0.9362], ["O", 0.9053, 0.3768, 0.6878], ["O", 0.4916, 0.1964, 0.6715], ["Zn", 0.6682, 0.5592, 0.9426], ["Ta", 0.8061, 0.9807, 0.9378], ["O", 0.8161, 0.1573, 0.9642], ["Ta", 0.0883, 0.2094, 0.8751], ["Zn", 0.2757, 0.5007, 0.6515], ["O", 0.6938, 0.0404, 0.9186], ["Ta", 0.8468, 0.1577, 0.7742], ["O", 0.2051, 0.5593, 0.9074], ["O", 0.4873, 0.0048, 0.6253], ["O", 0.7707, 0.6726, 0.7117], ["O", 0.3081, 0.6668, 0.9641], ["O", 0.4366, 0.0062, 0.8133], ["O", 0.3435, 0.6614, 0.6266], ["Ta", 0.3658, 0.0265, 0.653], ["O", 0.1835, 0.0002, 0.6693], ["O", 0.6674, 0.3423, 0.6245], ["O", 0.1978, 0.038, 0.9189], ["O", 0.9999, 0.6388, 0.9142], ["Ta", 0.8342, 0.3623, 0.6497], ["O", 0.7721, 0.8299, 0.9109], ["O", 0.796, 0.9766, 0.7574], ["Ta", 0.6902, 0.2105, 0.9347], ["O", 0.6638, 0.8342, 0.6299], ["O", 0.6108, 0.0698, 0.8583], ["O", 0.301, 0.8388, 0.9169]]}, "structure_after_r2scan": {"lattice_angstrom": [[9.228, 5.328, 0.0], [-9.228, 5.328, 0.0], [0.0, 0.0, 46.393]], "sites_fractional": [["Si", 0.9992, 0.5003, 0.5901], ["Si", 0.1701, 0.8349, 0.59], ["Si", 0.0075, 0.003, 0.5925], ["Si", 0.1686, 0.3343, 0.5916], ["Si", 0.3361, 0.666, 0.5919], ["Si", 0.3384, 0.1673, 0.5901], ["Si", 0.4977, 0.4944, 0.5883], ["Si", 0.6654, 0.8292, 0.5948], ["Si", 0.4993, 0.9975, 0.5897], ["Si", 0.6647, 0.3335, 0.5881], ["Si", 0.8383, 0.6705, 0.5909], ["Si", 0.8314, 0.1694, 0.5921], ["C", 0.1673, 0.6661, 0.578], ["C", 0.3345, 0.9996, 0.5763], ["C", 0.1701, 0.1686, 0.5779], ["C", 0.3328, 0.4996, 0.5767], ["C", 0.5034, 0.8326, 0.5781], ["C", 0.5004, 0.3309, 0.5749], ["C", 0.6681, 0.6667, 0.5785], ["C", 0.8344, 0.0004, 0.581], ["C", 0.6666, 0.166, 0.577], ["C", 0.8342, 0.5017, 0.5769], ["C", 0.0031, 0.836, 0.5771], ["C", 0.9997, 0.333, 0.578], ["Si", 0.1666, 0.6663, 0.5368], ["Si", 0.3332, 0.9999, 0.5361], ["Si", 0.1674, 0.167, 0.5369], ["Si", 0.3326, 0.4998, 0.5365], ["Si", 0.5011, 0.8327, 0.5371], ["Si", 0.4996, 0.3323, 0.5354], ["Si", 0.6671, 0.6674, 0.5371], ["Si", 0.8331, 0.9999, 0.5379], ["Si", 0.6667, 0.1662, 0.5363], ["Si", 0.8336, 0.5008, 0.5362], ["Si", 0.0007, 0.8342, 0.5366], ["Si", 0.9998, 0.3331, 0.5368], ["C", 0.1667, 0.5, 0.523], ["C", 0.3333, 0.8333, 0.523], ["C", 0.1667, 1.0, 0.523], ["C", 0.3333, 0.3333, 0.523], ["C", 0.5, 0.6667, 0.523], ["C", 0.5, 0.1667, 0.523], ["C", 0.6667, 0.5, 0.523], ["C", 0.8333, 0.8333, 0.523], ["C", 0.6667, 1.0, 0.523], ["C", 0.8333, 0.3333, 0.523], ["C", 0.0, 0.6667, 0.523], ["C", 0.0, 0.1667, 0.523], ["Si", 0.1667, 0.5, 0.4822], ["Si", 0.3333, 0.8333, 0.4822], ["Si", 0.1667, 1.0, 0.4822], ["Si", 0.3333, 0.3333, 0.4822], ["Si", 0.5, 0.6667, 0.4822], ["Si", 0.5, 0.1667, 0.4822], ["Si", 0.6667, 0.5, 0.4822], ["Si", 0.8333, 0.8333, 0.4822], ["Si", 0.6667, 1.0, 0.4822], ["Si", 0.8333, 0.3333, 0.4822], ["Si", 0.0, 0.6667, 0.4822], ["Si", 0.0, 0.1667, 0.4822], ["C", 0.1667, 0.6667, 0.4686], ["C", 0.3333, 0.0, 0.4686], ["C", 0.1667, 0.1667, 0.4686], ["C", 0.3333, 0.5, 0.4686], ["C", 0.5, 0.8333, 0.4686], ["C", 0.5, 0.3333, 0.4686], ["C", 0.6667, 0.6667, 0.4686], ["C", 0.8333, 0.0, 0.4686], ["C", 0.6667, 0.1667, 0.4686], ["C", 0.8333, 0.5, 0.4686], ["C", 0.0, 0.8333, 0.4686], ["C", 0.0, 0.3333, 0.4686], ["Si", 0.1667, 0.6667, 0.4279], ["Si", 0.3333, 0.0, 0.4279], ["Si", 0.1667, 0.1667, 0.4279], ["Si", 0.3333, 0.5, 0.4279], ["Si", 0.5, 0.8333, 0.4279], ["Si", 0.5, 0.3333, 0.4279], ["Si", 0.6667, 0.6667, 0.4279], ["Si", 0.8333, 0.0, 0.4279], ["Si", 0.6667, 0.1667, 0.4279], ["Si", 0.8333, 0.5, 0.4279], ["Si", 0.0, 0.8333, 0.4279], ["Si", 0.0, 0.3333, 0.4279], ["C", 1.0, 0.5, 0.4144], ["C", 0.1667, 0.8333, 0.4144], ["C", 0.0, 0.0, 0.4144], ["C", 0.1667, 0.3333, 0.4144], ["C", 0.3333, 0.6667, 0.4144], ["C", 0.3333, 0.1667, 0.4144], ["C", 0.5, 0.5, 0.4144], ["C", 0.6667, 0.8333, 0.4144], ["C", 0.5, 1.0, 0.4144], ["C", 0.6667, 0.3333, 0.4144], ["C", 0.8333, 0.6667, 0.4144], ["C", 0.8333, 0.1667, 0.4144], ["Si", 1.0, 0.5, 0.3736], ["Si", 0.1667, 0.8333, 0.3736], ["Si", 0.0, 0.0, 0.3736], ["Si", 0.1667, 0.3333, 0.3736], ["Si", 0.3333, 0.6667, 0.3736], ["Si", 0.3333, 0.1667, 0.3736], ["Si", 0.5, 0.5, 0.3736], ["Si", 0.6667, 0.8333, 0.3736], ["Si", 0.5, 1.0, 0.3736], ["Si", 0.6667, 0.3333, 0.3736], ["Si", 0.8333, 0.6667, 0.3736], ["Si", 0.8333, 0.1667, 0.3736], ["C", 0.1667, 0.6667, 0.36], ["C", 0.3333, 0.0, 0.36], ["C", 0.1667, 0.1667, 0.36], ["C", 0.3333, 0.5, 0.36], ["C", 0.5, 0.8333, 0.36], ["C", 0.5, 0.3333, 0.36], ["C", 0.6667, 0.6667, 0.36], ["C", 0.8333, 0.0, 0.36], ["C", 0.6667, 0.1667, 0.36], ["C", 0.8333, 0.5, 0.36], ["C", 0.0, 0.8333, 0.36], ["C", 0.0, 0.3333, 0.36], ["H", 0.1667, 0.6667, 0.337], ["H", 0.3333, 0.0, 0.337], ["H", 0.1667, 0.1667, 0.337], ["H", 0.3333, 0.5, 0.337], ["H", 0.5, 0.8333, 0.337], ["H", 0.5, 0.3333, 0.337], ["H", 0.6667, 0.6667, 0.337], ["H", 0.8333, 0.0, 0.337], ["H", 0.6667, 0.1667, 0.337], ["H", 0.8333, 0.5, 0.337], ["H", 0.0, 0.8333, 0.337], ["H", 0.0, 0.3333, 0.337], ["Si", 0.0006, 0.502, 0.9996], ["Si", 0.1663, 0.8313, 0.0003], ["Si", 0.996, 0.0004, 0.0006], ["Si", 0.1674, 0.3333, 0.0002], ["Si", 0.3299, 0.6649, 0.9992], ["Si", 0.3295, 0.1649, 0.001], ["Si", 0.5018, 0.5008, 0.9975], ["Si", 0.6644, 0.8316, 0.0017], ["Si", 0.4978, 0.0021, 0.0003], ["Si", 0.6667, 0.333, 0.0005], ["Si", 0.8325, 0.6676, 0.9984], ["Si", 0.8289, 0.1651, 0.0], ["C", 0.1656, 0.6663, 0.014], ["C", 0.331, 0.9993, 0.0138], ["C", 0.1641, 0.1659, 0.014], ["C", 0.334, 0.5002, 0.0124], ["C", 0.4968, 0.8332, 0.0128], ["C", 0.4983, 0.3322, 0.0126], ["C", 0.6657, 0.6658, 0.0135], ["C", 0.8312, 0.0005, 0.0141], ["C", 0.6651, 0.1661, 0.014], ["C", 0.8332, 0.5006, 0.0129], ["C", 0.0002, 0.8347, 0.0125], ["C", 0.9986, 0.3327, 0.0122], ["Si", 0.1663, 0.6665, 0.0543], ["Si", 0.3328, 0.9997, 0.0544], ["Si", 0.1662, 0.1664, 0.0545], ["Si", 0.3339, 0.5003, 0.0536], ["Si", 0.4989, 0.833, 0.054], ["Si", 0.4997, 0.3334, 0.0538], ["Si", 0.6663, 0.6659, 0.0539], ["Si", 0.8332, 0.0002, 0.0546], ["Si", 0.6664, 0.1664, 0.0545], ["Si", 0.8334, 0.5003, 0.0538], ["Si", 0.9999, 0.8334, 0.0538], ["Si", 0.9996, 0.3332, 0.0538], ["C", 0.1667, 0.5, 0.0677], ["C", 0.3333, 0.8333, 0.0677], ["C", 0.1667, 1.0, 0.0677], ["C", 0.3333, 0.3333, 0.0677], ["C", 0.5, 0.6667, 0.0677], ["C", 0.5, 0.1667, 0.0677], ["C", 0.6667, 0.5, 0.0677], ["C", 0.8333, 0.8333, 0.0677], ["C", 0.6667, 1.0, 0.0677], ["C", 0.8333, 0.3333, 0.0677], ["C", 0.0, 0.6667, 0.0677], ["C", 0.0, 0.1667, 0.0677], ["Si", 0.1667, 0.5, 0.1085], ["Si", 0.3333, 0.8333, 0.1085], ["Si", 0.1667, 1.0, 0.1085], ["Si", 0.3333, 0.3333, 0.1085], ["Si", 0.5, 0.6667, 0.1085], ["Si", 0.5, 0.1667, 0.1085], ["Si", 0.6667, 0.5, 0.1085], ["Si", 0.8333, 0.8333, 0.1085], ["Si", 0.6667, 1.0, 0.1085], ["Si", 0.8333, 0.3333, 0.1085], ["Si", 0.0, 0.6667, 0.1085], ["Si", 0.0, 0.1667, 0.1085], ["C", 0.1667, 0.6667, 0.1221], ["C", 0.3333, 0.0, 0.1221], ["C", 0.1667, 0.1667, 0.1221], ["C", 0.3333, 0.5, 0.1221], ["C", 0.5, 0.8333, 0.1221], ["C", 0.5, 0.3333, 0.1221], ["C", 0.6667, 0.6667, 0.1221], ["C", 0.8333, 0.0, 0.1221], ["C", 0.6667, 0.1667, 0.1221], ["C", 0.8333, 0.5, 0.1221], ["C", 0.0, 0.8333, 0.1221], ["C", 0.0, 0.3333, 0.1221], ["Si", 0.1667, 0.6667, 0.1628], ["Si", 0.3333, 0.0, 0.1628], ["Si", 0.1667, 0.1667, 0.1628], ["Si", 0.3333, 0.5, 0.1628], ["Si", 0.5, 0.8333, 0.1628], ["Si", 0.5, 0.3333, 0.1628], ["Si", 0.6667, 0.6667, 0.1628], ["Si", 0.8333, 0.0, 0.1628], ["Si", 0.6667, 0.1667, 0.1628], ["Si", 0.8333, 0.5, 0.1628], ["Si", 0.0, 0.8333, 0.1628], ["Si", 0.0, 0.3333, 0.1628], ["C", 1.0, 0.5, 0.1763], ["C", 0.1667, 0.8333, 0.1763], ["C", 0.0, 0.0, 0.1763], ["C", 0.1667, 0.3333, 0.1763], ["C", 0.3333, 0.6667, 0.1763], ["C", 0.3333, 0.1667, 0.1763], ["C", 0.5, 0.5, 0.1763], ["C", 0.6667, 0.8333, 0.1763], ["C", 0.5, 1.0, 0.1763], ["C", 0.6667, 0.3333, 0.1763], ["C", 0.8333, 0.6667, 0.1763], ["C", 0.8333, 0.1667, 0.1763], ["Si", 1.0, 0.5, 0.2171], ["Si", 0.1667, 0.8333, 0.2171], ["Si", 0.0, 0.0, 0.2171], ["Si", 0.1667, 0.3333, 0.2171], ["Si", 0.3333, 0.6667, 0.2171], ["Si", 0.3333, 0.1667, 0.2171], ["Si", 0.5, 0.5, 0.2171], ["Si", 0.6667, 0.8333, 0.2171], ["Si", 0.5, 1.0, 0.2171], ["Si", 0.6667, 0.3333, 0.2171], ["Si", 0.8333, 0.6667, 0.2171], ["Si", 0.8333, 0.1667, 0.2171], ["C", 0.1667, 0.6667, 0.2307], ["C", 0.3333, 0.0, 0.2307], ["C", 0.1667, 0.1667, 0.2307], ["C", 0.3333, 0.5, 0.2307], ["C", 0.5, 0.8333, 0.2307], ["C", 0.5, 0.3333, 0.2307], ["C", 0.6667, 0.6667, 0.2307], ["C", 0.8333, 0.0, 0.2307], ["C", 0.6667, 0.1667, 0.2307], ["C", 0.8333, 0.5, 0.2307], ["C", 0.0, 0.8333, 0.2307], ["C", 0.0, 0.3333, 0.2307], ["H", 0.1667, 0.6667, 0.2537], ["H", 0.3333, 0.0, 0.2537], ["H", 0.1667, 0.1667, 0.2537], ["H", 0.3333, 0.5, 0.2537], ["H", 0.5, 0.8333, 0.2537], ["H", 0.5, 0.3333, 0.2537], ["H", 0.6667, 0.6667, 0.2537], ["H", 0.8333, 0.0, 0.2537], ["H", 0.6667, 0.1667, 0.2537], ["H", 0.8333, 0.5, 0.2537], ["H", 0.0, 0.8333, 0.2537], ["H", 0.0, 0.3333, 0.2537], ["O", 0.8738, 0.6627, 0.8564], ["O", 0.1836, 0.829, 0.9643], ["O", 0.673, 0.3232, 0.9652], ["Ta", 0.8648, 0.5135, 0.8825], ["Ta", 0.6788, 0.7503, 0.6698], ["Ta", 0.7855, 0.7591, 0.8746], ["O", 0.9798, 0.2404, 0.7463], ["Ta", 0.3571, 0.8637, 0.7213], ["O", 0.8302, 0.261, 0.8008], ["O", 0.9876, 0.5087, 0.7306], ["O", 0.3687, 0.7126, 0.8532], ["Ta", 0.0162, 0.8222, 0.6539], ["O", 0.0461, 0.5386, 0.8608], ["O", 0.5354, 0.5581, 0.6691], ["O", 0.768, 0.3456, 0.8551], ["O", 0.8191, 0.1954, 0.6281], ["O", 0.7938, 0.3442, 0.9109], ["O", 0.0212, 0.1678, 0.8002], ["O", 0.8787, 0.5105, 0.783], ["O", 0.1706, 0.3162, 0.9647], ["Ta", 0.3544, 0.5793, 0.7655], ["O", 0.3036, 0.1449, 0.965], ["O", 0.5628, 0.6176, 0.754], ["O", 0.7052, 0.1401, 0.7554], ["O", 0.6725, 0.8448, 0.9665], ["O", 0.6544, 0.8211, 0.705], ["O", 0.9837, 0.6729, 0.6796], ["O", 0.4778, 0.7261, 0.7977], ["O", 0.2207, 0.2738, 0.9038], ["O", 0.3608, 0.1686, 0.6255], ["Ta", 0.7201, 0.3147, 0.7705], ["O", 0.9865, 0.0171, 0.9644], ["O", 0.7234, 0.5674, 0.8989], ["Ta", 0.1587, 0.1714, 0.9392], ["O", 0.8383, 0.6746, 0.9641], ["O", 0.8637, 0.689, 0.6261], ["Ta", 0.3496, 0.0193, 0.7855], ["O", 0.0446, 0.226, 0.6885], ["O", 0.7121, 0.4342, 0.6722], ["O", 0.0315, 0.004, 0.6276], ["O", 0.6496, 0.7686, 0.8515], ["O", 0.0207, 0.5157, 0.9643], ["O", 0.1941, 0.3721, 0.8502], ["Ta", 0.1648, 0.6443, 0.937], ["O", 0.9236, 0.1905, 0.8618], ["Zn", 0.1208, 0.1732, 0.6555], ["O", 0.7254, 0.9991, 0.8114], ["O", 0.4948, 0.1452, 0.918], ["O", 0.4924, 0.0204, 0.9648], ["O", 0.4042, 0.0223, 0.7465], ["O", 0.1793, 0.8475, 0.6258], ["O", 0.5458, 0.2293, 0.7887], ["O", 0.9476, 0.9463, 0.8718], ["O", 0.4189, 0.7546, 0.74], ["O", 0.3215, 0.295, 0.6714], ["Ta", 0.7325, 0.7451, 0.7366], ["O", 0.1635, 0.3328, 0.6268], ["O", 0.3191, 0.4321, 0.7949], ["Ta", 0.0459, 0.654, 0.7635], ["O", 0.8855, 0.6921, 0.7437], ["O", 0.1911, 0.1401, 0.8481], ["Ta", 0.8373, 0.5265, 0.7064], ["O", 0.4832, 0.4599, 0.6221], ["Ta", 0.5409, 0.8518, 0.8279], ["Ta", 0.7705, 0.1831, 0.84], ["O", 0.203, 0.5277, 0.6865], ["Ta", 0.4952, 0.3608, 0.6553], ["Ta", 0.2059, 0.2535, 0.8134], ["O", 0.1665, 0.771, 0.728], ["O", 0.2714, 0.1415, 0.7946], ["Ta", 0.2163, 0.5447, 0.8675], ["O", 0.2477, 0.4486, 0.7369], ["O", 0.5086, 0.4992, 0.9629], ["Ta", 0.0759, 0.3807, 0.7099], ["O", 0.8849, 0.8674, 0.6717], ["O", 0.1876, 0.6039, 0.7751], ["O", 0.1629, 0.8482, 0.7815], ["O", 0.9757, 0.1052, 0.9167], ["O", 0.6992, 0.3902, 0.7346], ["O", 0.3976, 0.8949, 0.6815], ["O", 0.9748, 0.4895, 0.6266], ["Ta", 0.3283, 0.991, 0.9364], ["O", 0.8916, 0.3708, 0.687], ["O", 0.5007, 0.1829, 0.6706], ["Zn", 0.6767, 0.5751, 0.9397], ["Ta", 0.7934, 0.9691, 0.9376], ["O", 0.8097, 0.1525, 0.964], ["Ta", 0.0706, 0.1537, 0.8756], ["Zn", 0.2712, 0.5085, 0.6506], ["O", 0.684, 0.0335, 0.9184], ["Ta", 0.8544, 0.1114, 0.7721], ["O", 0.2119, 0.5411, 0.9081], ["O", 0.4896, 0.9968, 0.6247], ["O", 0.7396, 0.6435, 0.7015], ["O", 0.3127, 0.6618, 0.964], ["O", 0.4273, 0.9423, 0.8104], ["O", 0.34, 0.6665, 0.6262], ["Ta", 0.369, 0.0116, 0.6533], ["O", 0.1886, 0.9763, 0.6715], ["O", 0.6631, 0.3386, 0.624], ["O", 0.1845, 0.0204, 0.9196], ["O", 0.0065, 0.6192, 0.9112], ["Ta", 0.8211, 0.3518, 0.6483], ["O", 0.7546, 0.8128, 0.9134], ["O", 0.8145, 0.927, 0.7568], ["Ta", 0.6762, 0.1991, 0.9356], ["O", 0.6634, 0.8158, 0.6308], ["O", 0.6035, 0.0314, 0.8547], ["O", 0.2995, 0.8279, 0.9169]]}, "definitions": "The barrier for holes is the channel's valence edge less the insulator's, and that for electrons is the insulator's conduction edge less the channel's. By our own rule, the glass's valence edge passes over one filled level for every 20 anions, which in oxides usually puts it 0.2 to 0.7 eV under the highest, and with nitrogen can put it further. Its conduction edge passes over up to as many empty levels that are spread over fewer than ten atoms.", "run_times": ["r²SCAN and HSE06 on the channel's crystal (8 atoms): 8 s on 16 vCPUs (Intel Xeon).", "melt, quench and vibrations of the glass with PET-MAD, 6 runs (97 atoms): 1,126 to 2,137 s each on 4 vCPUs (AMD EPYC, Intel Xeon).", "r²SCAN relaxation of the glass in the DFT code, 6 runs (97 atoms): 200 to 840 s each on 16 vCPUs (Intel Xeon).", "levels of the glass in the DFT code, once with HSE06 and twice with dielectric-dependent PBE0, 6 runs (97 atoms): 305 to 624 s each on 16 vCPUs (Intel Xeon).", "melt and quench of the insulator on the channel with PET-MAD, 10 runs (277 atoms): 1,338 to 4,144 s each on 16 vCPUs (AMD EPYC).", "r²SCAN relaxation of the stack in the DFT code, 10 runs (373 atoms): 227 to 545 s each on 16 vCPUs (Intel Xeon)."]}